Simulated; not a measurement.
{"material": "amorphous Sc₀.₅Si₀.₅O₁.₂₇N₀.₃₂ on GaN", "family": "amorphous insulators on GaN and silicon carbide", "design": {"channel": "GaN", "host": "Sc", "guest": "Si", "share": 0.5, "nitrogen": 0.2}, "what": "one periodic stack of amorphous Sc₀.₅Si₀.₅O₁.₂₇N₀.₃₂ and GaN(0001), with two interfaces", "formula": "Ga120Sc23H18N137O64Si23", "method": "Quenched from the melt with the learned potential PET-MAD, and partly relaxed in r²SCAN with the channel's inner planes held. The barriers use this stack's line-up, HSE06 edges for the channel, and dielectric-dependent PBE0 edges for the vibrating glass. The channel is two mirrored halves, whose backs are capped with hydrogen and face each other across a gap.", "check_against_measurements": {"summary": "Barriers for holes were compared with 18 photoemission values from three groups, mostly of simple oxides on GaN. A change of insulator within one group's values was 0.63 eV off, against 1.03 eV for predicting no change, but among the metal oxides alone it was hardly better than predicting no change. Barriers for electrons failed the same check (1.6 eV off, no better than no change), and oxynitrides, the interface's own dipole and the other properties are unchecked.", "properties": {"barrier for holes": {"bar": "missed, with an error in a change of 0.63 eV, where 0.5 was allowed and predicting no change gives 1.03", "least_change_taken_as_resolved": "0.65 eV"}}, "failed": {"barrier for electrons": "an error in a change of 1.63 eV, against a bar of 0.50 and 1.60 for predicting no change"}}, "known_limit": "Against 12 measured cases on GaN and SiC, ten of this method's conduction edges were within about 0.8 eV, as often high as low. MgO's was about 3 eV too low, and that of an oxide of Al and Ti 1.5 eV too high. So a change in the barrier for electrons between insulators was no better than predicting none.", "caveats": ["By our own rule, a cell is partly crystallised if its cations' strongest Bragg peak is over half a perfect crystal's. Glassy ones have 0.15 to 0.4 of it, and some lie between.", "The hybrid's gaps of these glasses can miss those of real films by about 2 eV either way. Silica's is 9.9 eV against a measured 8.9 (Afanas'ev and Stesmans, 2000), and MgO's barriers on GaN are 2.3 eV for holes and 0.1 for electrons, against a measured 1.2 and 2.8 (Supardan and colleagues, 2019)."], "against_photoemission": "This very pair wasn't compared. In the check's SiO₂ on GaN, the barrier for holes is within 0.1 eV of the median of 2 series of measurements (whose values span 1.2 eV). Nitrogen moves the valence edge, and this design may miss by another amount.", "quench_ps": 13.8, "partly_crystallised": false, "strongest_bragg_peak_of_the_cations": 0.221, "barriers_ev": {"electrons": 2.656, "holes": 0.072}, "r2scan_gap_at_one_k_point_ev": 1.391, "largest_force_left_ev_angstrom": 0.06, "structure_from_learned_potential": {"lattice_angstrom": [[9.567, 5.524, 0.0], [-9.567, 5.524, 0.0], [0.0, 0.0, 45.859]], "sites_fractional": [["Ga", 0.9958, 0.4924, 0.6125], ["Ga", 0.1585, 0.8304, 0.6143], ["Ga", 0.0044, 0.0018, 0.6104], ["Ga", 0.1706, 0.3385, 0.6094], ["Ga", 0.3331, 0.675, 0.6106], ["Ga", 0.3288, 0.1666, 0.6115], ["Ga", 0.4993, 0.5006, 0.6074], ["Ga", 0.6643, 0.8322, 0.6075], ["Ga", 0.4925, 0.0034, 0.6169], ["Ga", 0.6627, 0.3325, 0.6128], ["Ga", 0.8292, 0.665, 0.6119], ["Ga", 0.8307, 0.1611, 0.612], ["N", 0.161, 0.6634, 0.5989], ["N", 0.3258, 0.9963, 0.5988], ["N", 0.1687, 0.1727, 0.5966], ["N", 0.3342, 0.5067, 0.5965], ["N", 0.4999, 0.8421, 0.5986], ["N", 0.4997, 0.3341, 0.5969], ["N", 0.6648, 0.6672, 0.5956], ["N", 0.8342, 0.9986, 0.5972], ["N", 0.6644, 0.1646, 0.5998], ["N", 0.8312, 0.497, 0.5983], ["N", 0.9955, 0.8299, 0.5977], ["N", 0.9977, 0.3274, 0.5979], ["Ga", 0.1652, 0.6665, 0.5558], ["Ga", 0.3322, 0.9987, 0.5562], ["Ga", 0.1677, 0.1676, 0.5545], ["Ga", 0.3333, 0.5011, 0.5542], ["Ga", 0.4995, 0.8355, 0.5553], ["Ga", 0.5003, 0.3327, 0.5547], ["Ga", 0.6674, 0.6668, 0.5538], ["Ga", 0.8346, 0.0007, 0.5546], ["Ga", 0.6658, 0.1658, 0.5563], ["Ga", 0.8329, 0.4993, 0.5557], ["Ga", 0.0, 0.8324, 0.5554], ["Ga", 0.9994, 0.3326, 0.5551], ["N", 0.0, 0.5, 0.5412], ["N", 0.1667, 0.8333, 0.5412], ["N", 0.0, 0.0, 0.5412], ["N", 0.1667, 0.3333, 0.5412], ["N", 0.3333, 0.6667, 0.5412], ["N", 0.3333, 0.1667, 0.5412], ["N", 0.5, 0.5, 0.5412], ["N", 0.6667, 0.8333, 0.5412], ["N", 0.5, 0.0, 0.5412], ["N", 0.6667, 0.3333, 0.5412], ["N", 0.8333, 0.6667, 0.5412], ["N", 0.8333, 0.1667, 0.5412], ["Ga", 0.0, 0.5, 0.4986], ["Ga", 0.1667, 0.8333, 0.4986], ["Ga", 0.0, 0.0, 0.4986], ["Ga", 0.1667, 0.3333, 0.4986], ["Ga", 0.3333, 0.6667, 0.4986], ["Ga", 0.3333, 0.1667, 0.4986], ["Ga", 0.5, 0.5, 0.4986], ["Ga", 0.6667, 0.8333, 0.4986], ["Ga", 0.5, 0.0, 0.4986], ["Ga", 0.6667, 0.3333, 0.4986], ["Ga", 0.8333, 0.6667, 0.4986], ["Ga", 0.8333, 0.1667, 0.4986], ["N", 0.1667, 0.6667, 0.4846], ["N", 0.3333, 1.0, 0.4846], ["N", 0.1667, 0.1667, 0.4846], ["N", 0.3333, 0.5, 0.4846], ["N", 0.5, 0.8333, 0.4846], ["N", 0.5, 0.3333, 0.4846], ["N", 0.6667, 0.6667, 0.4846], ["N", 0.8333, 1.0, 0.4846], ["N", 0.6667, 0.1667, 0.4846], ["N", 0.8333, 0.5, 0.4846], ["N", 0.0, 0.8333, 0.4846], ["N", 1.0, 0.3333, 0.4846], ["Ga", 0.1667, 0.6667, 0.4419], ["Ga", 0.3333, 1.0, 0.4419], ["Ga", 0.1667, 0.1667, 0.4419], ["Ga", 0.3333, 0.5, 0.4419], ["Ga", 0.5, 0.8333, 0.4419], ["Ga", 0.5, 0.3333, 0.4419], ["Ga", 0.6667, 0.6667, 0.4419], ["Ga", 0.8333, 1.0, 0.4419], ["Ga", 0.6667, 0.1667, 0.4419], ["Ga", 0.8333, 0.5, 0.4419], ["Ga", 0.0, 0.8333, 0.4419], ["Ga", 1.0, 0.3333, 0.4419], ["N", 0.0, 0.5, 0.428], ["N", 0.1667, 0.8333, 0.428], ["N", 0.0, 0.0, 0.428], ["N", 0.1667, 0.3333, 0.428], ["N", 0.3333, 0.6667, 0.428], ["N", 0.3333, 0.1667, 0.428], ["N", 0.5, 0.5, 0.428], ["N", 0.6667, 0.8333, 0.428], ["N", 0.5, 0.0, 0.428], ["N", 0.6667, 0.3333, 0.428], ["N", 0.8333, 0.6667, 0.428], ["N", 0.8333, 0.1667, 0.428], ["Ga", 0.0, 0.5, 0.3853], ["Ga", 0.1667, 0.8333, 0.3853], ["Ga", 0.0, 0.0, 0.3853], ["Ga", 0.1667, 0.3333, 0.3853], ["Ga", 0.3333, 0.6667, 0.3853], ["Ga", 0.3333, 0.1667, 0.3853], ["Ga", 0.5, 0.5, 0.3853], ["Ga", 0.6667, 0.8333, 0.3853], ["Ga", 0.5, 0.0, 0.3853], ["Ga", 0.6667, 0.3333, 0.3853], ["Ga", 0.8333, 0.6667, 0.3853], ["Ga", 0.8333, 0.1667, 0.3853], ["N", 0.1667, 0.6667, 0.3713], ["N", 0.3333, 1.0, 0.3713], ["N", 0.1667, 0.1667, 0.3713], ["N", 0.3333, 0.5, 0.3713], ["N", 0.5, 0.8333, 0.3713], ["N", 0.5, 0.3333, 0.3713], ["N", 0.6667, 0.6667, 0.3713], ["N", 0.8333, 1.0, 0.3713], ["N", 0.6667, 0.1667, 0.3713], ["N", 0.8333, 0.5, 0.3713], ["N", 0.0, 0.8333, 0.3713], ["N", 1.0, 0.3333, 0.3713], ["H", 0.3333, 1.0, 0.3491], ["H", 0.1667, 0.1667, 0.3491], ["H", 0.3333, 0.5, 0.3491], ["H", 0.5, 0.8333, 0.3491], ["H", 0.6667, 0.6667, 0.3491], ["H", 0.6667, 0.1667, 0.3491], ["H", 0.8333, 0.5, 0.3491], ["H", 0.0, 0.8333, 0.3491], ["H", 1.0, 0.3333, 0.3491], ["Ga", 0.0071, 0.4946, 0.9994], ["Ga", 0.1702, 0.8331, 0.0003], ["Ga", 0.0079, 0.004, 0.9944], ["Ga", 0.1696, 0.331, 0.9998], ["Ga", 0.3354, 0.6668, 0.0069], ["Ga", 0.3373, 0.1641, 0.002], ["Ga", 0.5063, 0.5077, 0.9952], ["Ga", 0.6764, 0.8321, 0.0011], ["Ga", 0.5005, 0.9984, 0.0003], ["Ga", 0.669, 0.3337, 0.0081], ["Ga", 0.8358, 0.6638, 0.0019], ["Ga", 0.8323, 0.1634, 0.9983], ["N", 0.1678, 0.6648, 0.0152], ["N", 0.337, 0.9983, 0.0159], ["N", 0.1701, 0.1654, 0.0131], ["N", 0.3384, 0.5, 0.0133], ["N", 0.5058, 0.8336, 0.0137], ["N", 0.5026, 0.3391, 0.0128], ["N", 0.6683, 0.6625, 0.0147], ["N", 0.8425, 0.0033, 0.0128], ["N", 0.6661, 0.1641, 0.0146], ["N", 0.8405, 0.4971, 0.0151], ["N", 0.0023, 0.8367, 0.0128], ["N", 0.0005, 0.326, 0.0141], ["Ga", 0.1653, 0.6666, 0.0577], ["Ga", 0.3335, 0.9993, 0.0574], ["Ga", 0.1653, 0.1653, 0.056], ["Ga", 0.3341, 0.4982, 0.0568], ["Ga", 0.5022, 0.8348, 0.0574], ["Ga", 0.4985, 0.3347, 0.057], ["Ga", 0.6661, 0.6654, 0.0567], ["Ga", 0.8363, 0.0013, 0.0557], ["Ga", 0.667, 0.1646, 0.0576], ["Ga", 0.8361, 0.5014, 0.0578], ["Ga", 0.0006, 0.8355, 0.0558], ["Ga", 0.9997, 0.3319, 0.0563], ["N", 0.0, 0.5, 0.0706], ["N", 0.1667, 0.8333, 0.0706], ["N", 0.0, 0.0, 0.0706], ["N", 0.1667, 0.3333, 0.0706], ["N", 0.3333, 0.6667, 0.0706], ["N", 0.3333, 0.1667, 0.0706], ["N", 0.5, 0.5, 0.0706], ["N", 0.6667, 0.8333, 0.0706], ["N", 0.5, 0.0, 0.0706], ["N", 0.6667, 0.3333, 0.0706], ["N", 0.8333, 0.6667, 0.0706], ["N", 0.8333, 0.1667, 0.0706], ["Ga", 0.0, 0.5, 0.1133], ["Ga", 0.1667, 0.8333, 0.1133], ["Ga", 0.0, 0.0, 0.1133], ["Ga", 0.1667, 0.3333, 0.1133], ["Ga", 0.3333, 0.6667, 0.1133], ["Ga", 0.3333, 0.1667, 0.1133], ["Ga", 0.5, 0.5, 0.1133], ["Ga", 0.6667, 0.8333, 0.1133], ["Ga", 0.5, 0.0, 0.1133], ["Ga", 0.6667, 0.3333, 0.1133], ["Ga", 0.8333, 0.6667, 0.1133], ["Ga", 0.8333, 0.1667, 0.1133], ["N", 0.1667, 0.6667, 0.1272], ["N", 0.3333, 1.0, 0.1272], ["N", 0.1667, 0.1667, 0.1272], ["N", 0.3333, 0.5, 0.1272], ["N", 0.5, 0.8333, 0.1272], ["N", 0.5, 0.3333, 0.1272], ["N", 0.6667, 0.6667, 0.1272], ["N", 0.8333, 1.0, 0.1272], ["N", 0.6667, 0.1667, 0.1272], ["N", 0.8333, 0.5, 0.1272], ["N", 0.0, 0.8333, 0.1272], ["N", 1.0, 0.3333, 0.1272], ["Ga", 0.1667, 0.6667, 0.1699], ["Ga", 0.3333, 1.0, 0.1699], ["Ga", 0.1667, 0.1667, 0.1699], ["Ga", 0.3333, 0.5, 0.1699], ["Ga", 0.5, 0.8333, 0.1699], ["Ga", 0.5, 0.3333, 0.1699], ["Ga", 0.6667, 0.6667, 0.1699], ["Ga", 0.8333, 1.0, 0.1699], ["Ga", 0.6667, 0.1667, 0.1699], ["Ga", 0.8333, 0.5, 0.1699], ["Ga", 0.0, 0.8333, 0.1699], ["Ga", 1.0, 0.3333, 0.1699], ["N", 0.0, 0.5, 0.1839], ["N", 0.1667, 0.8333, 0.1839], ["N", 0.0, 0.0, 0.1839], ["N", 0.1667, 0.3333, 0.1839], ["N", 0.3333, 0.6667, 0.1839], ["N", 0.3333, 0.1667, 0.1839], ["N", 0.5, 0.5, 0.1839], ["N", 0.6667, 0.8333, 0.1839], ["N", 0.5, 0.0, 0.1839], ["N", 0.6667, 0.3333, 0.1839], ["N", 0.8333, 0.6667, 0.1839], ["N", 0.8333, 0.1667, 0.1839], ["Ga", 0.0, 0.5, 0.2265], ["Ga", 0.1667, 0.8333, 0.2265], ["Ga", 0.0, 0.0, 0.2265], ["Ga", 0.1667, 0.3333, 0.2265], ["Ga", 0.3333, 0.6667, 0.2265], ["Ga", 0.3333, 0.1667, 0.2265], ["Ga", 0.5, 0.5, 0.2265], ["Ga", 0.6667, 0.8333, 0.2265], ["Ga", 0.5, 0.0, 0.2265], ["Ga", 0.6667, 0.3333, 0.2265], ["Ga", 0.8333, 0.6667, 0.2265], ["Ga", 0.8333, 0.1667, 0.2265], ["N", 0.1667, 0.6667, 0.2405], ["N", 0.3333, 1.0, 0.2405], ["N", 0.1667, 0.1667, 0.2405], ["N", 0.3333, 0.5, 0.2405], ["N", 0.5, 0.8333, 0.2405], ["N", 0.5, 0.3333, 0.2405], ["N", 0.6667, 0.6667, 0.2405], ["N", 0.8333, 1.0, 0.2405], ["N", 0.6667, 0.1667, 0.2405], ["N", 0.8333, 0.5, 0.2405], ["N", 0.0, 0.8333, 0.2405], ["N", 1.0, 0.3333, 0.2405], ["H", 0.3333, 1.0, 0.2627], ["H", 0.1667, 0.1667, 0.2627], ["H", 0.3333, 0.5, 0.2627], ["H", 0.5, 0.8333, 0.2627], ["H", 0.6667, 0.6667, 0.2627], ["H", 0.6667, 0.1667, 0.2627], ["H", 0.8333, 0.5, 0.2627], ["H", 0.0, 0.8333, 0.2627], ["H", 1.0, 0.3333, 0.2627], ["O", 0.0739, 0.6153, 0.8214], ["N", 0.7356, 0.6008, 0.7503], ["O", 0.7484, 0.3907, 0.7094], ["O", 0.4856, 0.768, 0.7243], ["Sc", 0.4373, 0.88, 0.691], ["O", 0.9469, 0.5509, 0.9083], ["N", 0.3341, 0.1316, 0.8603], ["O", 0.4933, 0.9617, 0.7881], ["Sc", 0.0041, 0.7969, 0.8119], ["O", 0.0623, 0.0259, 0.6476], ["O", 0.6009, 0.8935, 0.835], ["O", 0.0002, 0.7248, 0.7625], ["O", 0.7011, 0.8345, 0.9622], ["O", 0.363, 0.2012, 0.65], ["Sc", 0.3791, 0.981, 0.8794], ["Si", 0.5124, 0.8389, 0.805], ["Si", 0.0857, 0.2191, 0.81], ["Si", 0.6556, 0.6579, 0.6638], ["Sc", 0.0957, 0.6278, 0.7365], ["Sc", 0.7177, 0.6861, 0.9351], ["Si", 0.8492, 0.3518, 0.7296], ["O", 0.3555, 0.7174, 0.8167], ["Sc", 0.6701, 0.9877, 0.7394], ["O", 0.1242, 0.7874, 0.653], ["Si", 0.1094, 0.8029, 0.6876], ["O", 0.1664, 0.3639, 0.7914], ["O", 0.4779, 0.9842, 0.9597], ["N", 0.2219, 0.8663, 0.8016], ["Si", 0.1598, 0.0804, 0.8599], ["O", 0.5569, 0.2766, 0.7512], ["Si", 0.4647, 0.1359, 0.7329], ["O", 0.4267, 0.1479, 0.8046], ["O", 0.3223, 0.0279, 0.9166], ["Sc", 0.8347, 0.494, 0.6721], ["N", 0.8482, 0.5185, 0.8588], ["Si", 0.4859, 0.6263, 0.7177], ["O", 0.5761, 0.3656, 0.8384], ["O", 0.1917, 0.3487, 0.9599], ["O", 0.9298, 0.8162, 0.9208], ["Sc", 0.6519, 0.6362, 0.7892], ["O", 0.5226, 0.5358, 0.9557], ["O", 0.0006, 0.4222, 0.7109], ["Sc", 0.02, 0.3107, 0.6775], ["O", 0.8331, 0.9202, 0.7458], ["O", 0.8407, 0.0016, 0.915], ["Sc", 0.6636, 0.9506, 0.9338], ["O", 0.7974, 0.1902, 0.7341], ["O", 0.3545, 0.3504, 0.8998], ["N", 0.6319, 0.6423, 0.7], ["O", 0.3536, 0.6803, 0.6519], ["N", 0.1892, 0.8412, 0.9601], ["N", 0.0973, 0.087, 0.895], ["Si", 0.4736, 0.1911, 0.8381], ["Si", 0.2148, 0.7111, 0.8011], ["O", 0.5501, 0.7513, 0.7824], ["Sc", 0.0085, 0.6926, 0.9406], ["O", 0.3504, 0.1396, 0.9628], ["O", 0.048, 0.0432, 0.9535], ["O", 0.064, 0.9271, 0.845], ["Sc", 0.3918, 0.4047, 0.8512], ["Sc", 0.4257, 0.5421, 0.9159], ["O", 0.5718, 0.005, 0.8986], ["O", 0.4921, 0.5444, 0.649], ["N", 0.7768, 0.6271, 0.6511], ["N", 0.163, 0.2218, 0.8421], ["Sc", 0.0035, 0.4242, 0.7971], ["Si", 0.8662, 0.9672, 0.78], ["O", 0.0761, 0.1831, 0.6927], ["O", 0.9556, 0.4345, 0.6512], ["Sc", 0.5955, 0.4382, 0.7274], ["O", 0.8315, 0.6304, 0.9628], ["Si", 0.6713, 0.1578, 0.8813], ["N", 0.0253, 0.4869, 0.9594], ["Sc", 0.0744, 0.593, 0.8677], ["Sc", 0.4835, 0.7745, 0.8722], ["O", 0.2015, 0.3981, 0.6501], ["Sc", 0.2623, 0.1896, 0.9248], ["Si", 0.3613, 0.0016, 0.7869], ["O", 0.6368, 0.3138, 0.6541], ["O", 0.6578, 0.9634, 0.6933], ["Si", 0.3349, 0.9881, 0.9502], ["O", 0.097, 0.4388, 0.8623], ["O", 0.6791, 0.8193, 0.6497], ["O", 0.572, 0.7547, 0.9109], ["O", 0.5147, 0.0253, 0.7247], ["N", 0.9002, 0.4546, 0.7599], ["O", 0.7822, 0.1526, 0.9596], ["N", 0.0896, 0.9311, 0.7022], ["Sc", 0.3475, 0.5427, 0.7813], ["O", 0.4303, 0.5784, 0.8694], ["O", 0.8444, 0.1183, 0.6528], ["Si", 0.0471, 0.0308, 0.6823], ["O", 0.8705, 0.9305, 0.6872], ["O", 0.8366, 0.8304, 0.7989], ["O", 0.2688, 0.569, 0.9267], ["O", 0.4607, 0.5039, 0.8105], ["O", 0.2951, 0.7762, 0.8747], ["O", 0.6923, 0.5401, 0.9057], ["Si", 0.4812, 0.1783, 0.6656], ["Si", 0.7526, 0.446, 0.8292], ["N", 0.8009, 0.5764, 0.8043], ["N", 0.1937, 0.6072, 0.7721], ["Si", 0.7648, 0.9679, 0.6704], ["O", 0.949, 0.2322, 0.8188], ["O", 0.3469, 0.5276, 0.6967], ["N", 0.5661, 0.121, 0.8514], ["O", 0.457, 0.5225, 0.7458], ["O", 0.0269, 0.3245, 0.9172], ["O", 0.0286, 0.0827, 0.7886], ["Si", 0.1354, 0.4406, 0.9416], ["Sc", 0.869, 0.782, 0.7214], ["O", 0.4541, 0.2007, 0.7008], ["Si", 0.8525, 0.5755, 0.769], ["Si", 0.9734, 0.9814, 0.9205], ["Sc", 0.7359, 0.1245, 0.8236], ["O", 0.2283, 0.7785, 0.7049], ["O", 0.9634, 0.6616, 0.7006], ["Si", 0.343, 0.5349, 0.6619], ["Si", 0.7845, 0.4754, 0.8927], ["Sc", 0.0204, 0.2488, 0.8747], ["O", 0.7583, 0.0256, 0.7855], ["Sc", 0.8601, 0.3239, 0.9345], ["N", 0.4715, 0.0224, 0.6575], ["N", 0.7167, 0.3001, 0.9022], ["O", 0.3318, 0.0373, 0.7541], ["O", 0.7827, 0.3271, 0.8146], ["O", 0.8077, 0.1557, 0.8674]]}, "structure_after_r2scan": {"lattice_angstrom": [[9.567, 5.524, 0.0], [-9.567, 5.524, 0.0], [0.0, 0.0, 45.859]], "sites_fractional": [["Ga", 0.9946, 0.4922, 0.6127], ["Ga", 0.1577, 0.8299, 0.6145], ["Ga", 0.0038, 0.0017, 0.6108], ["Ga", 0.1689, 0.3372, 0.6098], ["Ga", 0.3321, 0.6738, 0.6109], ["Ga", 0.3284, 0.1662, 0.6118], ["Ga", 0.4983, 0.5, 0.6076], ["Ga", 0.6635, 0.8321, 0.6078], ["Ga", 0.4915, 0.0029, 0.617], ["Ga", 0.6617, 0.3315, 0.6132], ["Ga", 0.8278, 0.6644, 0.6124], ["Ga", 0.8294, 0.1606, 0.6123], ["N", 0.1606, 0.6632, 0.5989], ["N", 0.3248, 0.9957, 0.5988], ["N", 0.1683, 0.1722, 0.5967], ["N", 0.333, 0.5056, 0.5965], ["N", 0.4989, 0.8409, 0.5987], ["N", 0.4993, 0.334, 0.5971], ["N", 0.6633, 0.6669, 0.5958], ["N", 0.8334, 0.9982, 0.5974], ["N", 0.6639, 0.1645, 0.5997], ["N", 0.83, 0.4967, 0.5984], ["N", 0.9947, 0.8301, 0.5979], ["N", 0.9966, 0.3268, 0.5981], ["Ga", 0.1651, 0.6665, 0.556], ["Ga", 0.332, 0.9987, 0.5564], ["Ga", 0.1677, 0.1676, 0.5547], ["Ga", 0.3331, 0.5009, 0.5543], ["Ga", 0.4992, 0.8355, 0.5555], ["Ga", 0.5003, 0.3327, 0.5549], ["Ga", 0.6674, 0.6668, 0.554], ["Ga", 0.8345, 0.0007, 0.5549], ["Ga", 0.6656, 0.1659, 0.5565], ["Ga", 0.8325, 0.4992, 0.5559], ["Ga", 0.9997, 0.8325, 0.5557], ["Ga", 0.9991, 0.3324, 0.5553], ["N", 0.0, 0.5, 0.5412], ["N", 0.1667, 0.8333, 0.5412], ["N", 0.0, 0.0, 0.5412], ["N", 0.1667, 0.3333, 0.5412], ["N", 0.3333, 0.6667, 0.5412], ["N", 0.3333, 0.1667, 0.5412], ["N", 0.5, 0.5, 0.5412], ["N", 0.6667, 0.8333, 0.5412], ["N", 0.5, 0.0, 0.5412], ["N", 0.6667, 0.3333, 0.5412], ["N", 0.8333, 0.6667, 0.5412], ["N", 0.8333, 0.1667, 0.5412], ["Ga", 0.0, 0.5, 0.4986], ["Ga", 0.1667, 0.8333, 0.4986], ["Ga", 0.0, 0.0, 0.4986], ["Ga", 0.1667, 0.3333, 0.4986], ["Ga", 0.3333, 0.6667, 0.4986], ["Ga", 0.3333, 0.1667, 0.4986], ["Ga", 0.5, 0.5, 0.4986], ["Ga", 0.6667, 0.8333, 0.4986], ["Ga", 0.5, 0.0, 0.4986], ["Ga", 0.6667, 0.3333, 0.4986], ["Ga", 0.8333, 0.6667, 0.4986], ["Ga", 0.8333, 0.1667, 0.4986], ["N", 0.1667, 0.6667, 0.4846], ["N", 0.3333, 1.0, 0.4846], ["N", 0.1667, 0.1667, 0.4846], ["N", 0.3333, 0.5, 0.4846], ["N", 0.5, 0.8333, 0.4846], ["N", 0.5, 0.3333, 0.4846], ["N", 0.6667, 0.6667, 0.4846], ["N", 0.8333, 1.0, 0.4846], ["N", 0.6667, 0.1667, 0.4846], ["N", 0.8333, 0.5, 0.4846], ["N", 0.0, 0.8333, 0.4846], ["N", 1.0, 0.3333, 0.4846], ["Ga", 0.1667, 0.6667, 0.4419], ["Ga", 0.3333, 1.0, 0.4419], ["Ga", 0.1667, 0.1667, 0.4419], ["Ga", 0.3333, 0.5, 0.4419], ["Ga", 0.5, 0.8333, 0.4419], ["Ga", 0.5, 0.3333, 0.4419], ["Ga", 0.6667, 0.6667, 0.4419], ["Ga", 0.8333, 1.0, 0.4419], ["Ga", 0.6667, 0.1667, 0.4419], ["Ga", 0.8333, 0.5, 0.4419], ["Ga", 0.0, 0.8333, 0.4419], ["Ga", 1.0, 0.3333, 0.4419], ["N", 0.0, 0.5, 0.428], ["N", 0.1667, 0.8333, 0.428], ["N", 0.0, 0.0, 0.428], ["N", 0.1667, 0.3333, 0.428], ["N", 0.3333, 0.6667, 0.428], ["N", 0.3333, 0.1667, 0.428], ["N", 0.5, 0.5, 0.428], ["N", 0.6667, 0.8333, 0.428], ["N", 0.5, 0.0, 0.428], ["N", 0.6667, 0.3333, 0.428], ["N", 0.8333, 0.6667, 0.428], ["N", 0.8333, 0.1667, 0.428], ["Ga", 0.0, 0.5, 0.3853], ["Ga", 0.1667, 0.8333, 0.3853], ["Ga", 0.0, 0.0, 0.3853], ["Ga", 0.1667, 0.3333, 0.3853], ["Ga", 0.3333, 0.6667, 0.3853], ["Ga", 0.3333, 0.1667, 0.3853], ["Ga", 0.5, 0.5, 0.3853], ["Ga", 0.6667, 0.8333, 0.3853], ["Ga", 0.5, 0.0, 0.3853], ["Ga", 0.6667, 0.3333, 0.3853], ["Ga", 0.8333, 0.6667, 0.3853], ["Ga", 0.8333, 0.1667, 0.3853], ["N", 0.1667, 0.6667, 0.3713], ["N", 0.3333, 1.0, 0.3713], ["N", 0.1667, 0.1667, 0.3713], ["N", 0.3333, 0.5, 0.3713], ["N", 0.5, 0.8333, 0.3713], ["N", 0.5, 0.3333, 0.3713], ["N", 0.6667, 0.6667, 0.3713], ["N", 0.8333, 1.0, 0.3713], ["N", 0.6667, 0.1667, 0.3713], ["N", 0.8333, 0.5, 0.3713], ["N", 0.0, 0.8333, 0.3713], ["N", 1.0, 0.3333, 0.3713], ["H", 0.3333, 1.0, 0.3491], ["H", 0.1667, 0.1667, 0.3491], ["H", 0.3333, 0.5, 0.3491], ["H", 0.5, 0.8333, 0.3491], ["H", 0.6667, 0.6667, 0.3491], ["H", 0.6667, 0.1667, 0.3491], ["H", 0.8333, 0.5, 0.3491], ["H", 0.0, 0.8333, 0.3491], ["H", 1.0, 0.3333, 0.3491], ["Ga", 0.006, 0.4964, 0.9992], ["Ga", 0.1684, 0.8339, 0.0003], ["Ga", 0.0045, 0.0041, 0.9952], ["Ga", 0.1686, 0.333, 0.9998], ["Ga", 0.3346, 0.6675, 0.0063], ["Ga", 0.3351, 0.1649, 0.9991], ["Ga", 0.5053, 0.5098, 0.9948], ["Ga", 0.6758, 0.834, 0.0007], ["Ga", 0.5, 0.9991, 0.0003], ["Ga", 0.668, 0.3345, 0.0072], ["Ga", 0.8351, 0.6653, 0.0016], ["Ga", 0.8319, 0.1649, 0.9981], ["N", 0.1676, 0.6661, 0.0153], ["N", 0.3365, 0.0015, 0.0152], ["N", 0.1706, 0.1671, 0.0128], ["N", 0.3387, 0.5018, 0.0137], ["N", 0.5052, 0.8345, 0.0138], ["N", 0.5007, 0.3387, 0.0119], ["N", 0.6678, 0.6644, 0.0145], ["N", 0.8405, 0.0048, 0.0133], ["N", 0.6653, 0.1652, 0.0145], ["N", 0.8389, 0.4981, 0.0149], ["N", 0.0012, 0.8371, 0.0134], ["N", 0.9994, 0.3277, 0.0141], ["Ga", 0.1655, 0.6668, 0.0574], ["Ga", 0.3335, 0.0003, 0.0568], ["Ga", 0.166, 0.1655, 0.0555], ["Ga", 0.3343, 0.4987, 0.0566], ["Ga", 0.5021, 0.8347, 0.0571], ["Ga", 0.4977, 0.3343, 0.0562], ["Ga", 0.6661, 0.6657, 0.0564], ["Ga", 0.8361, 0.0017, 0.0556], ["Ga", 0.667, 0.165, 0.0572], ["Ga", 0.8359, 0.5014, 0.0574], ["Ga", 0.0003, 0.8355, 0.0558], ["Ga", 0.9996, 0.332, 0.0561], ["N", 0.0, 0.5, 0.0706], ["N", 0.1667, 0.8333, 0.0706], ["N", 0.0, 0.0, 0.0706], ["N", 0.1667, 0.3333, 0.0706], ["N", 0.3333, 0.6667, 0.0706], ["N", 0.3333, 0.1667, 0.0706], ["N", 0.5, 0.5, 0.0706], ["N", 0.6667, 0.8333, 0.0706], ["N", 0.5, 0.0, 0.0706], ["N", 0.6667, 0.3333, 0.0706], ["N", 0.8333, 0.6667, 0.0706], ["N", 0.8333, 0.1667, 0.0706], ["Ga", 0.0, 0.5, 0.1133], ["Ga", 0.1667, 0.8333, 0.1133], ["Ga", 0.0, 0.0, 0.1133], ["Ga", 0.1667, 0.3333, 0.1133], ["Ga", 0.3333, 0.6667, 0.1133], ["Ga", 0.3333, 0.1667, 0.1133], ["Ga", 0.5, 0.5, 0.1133], ["Ga", 0.6667, 0.8333, 0.1133], ["Ga", 0.5, 0.0, 0.1133], ["Ga", 0.6667, 0.3333, 0.1133], ["Ga", 0.8333, 0.6667, 0.1133], ["Ga", 0.8333, 0.1667, 0.1133], ["N", 0.1667, 0.6667, 0.1272], ["N", 0.3333, 1.0, 0.1272], ["N", 0.1667, 0.1667, 0.1272], ["N", 0.3333, 0.5, 0.1272], ["N", 0.5, 0.8333, 0.1272], ["N", 0.5, 0.3333, 0.1272], ["N", 0.6667, 0.6667, 0.1272], ["N", 0.8333, 1.0, 0.1272], ["N", 0.6667, 0.1667, 0.1272], ["N", 0.8333, 0.5, 0.1272], ["N", 0.0, 0.8333, 0.1272], ["N", 1.0, 0.3333, 0.1272], ["Ga", 0.1667, 0.6667, 0.1699], ["Ga", 0.3333, 1.0, 0.1699], ["Ga", 0.1667, 0.1667, 0.1699], ["Ga", 0.3333, 0.5, 0.1699], ["Ga", 0.5, 0.8333, 0.1699], ["Ga", 0.5, 0.3333, 0.1699], ["Ga", 0.6667, 0.6667, 0.1699], ["Ga", 0.8333, 1.0, 0.1699], ["Ga", 0.6667, 0.1667, 0.1699], ["Ga", 0.8333, 0.5, 0.1699], ["Ga", 0.0, 0.8333, 0.1699], ["Ga", 1.0, 0.3333, 0.1699], ["N", 0.0, 0.5, 0.1839], ["N", 0.1667, 0.8333, 0.1839], ["N", 0.0, 0.0, 0.1839], ["N", 0.1667, 0.3333, 0.1839], ["N", 0.3333, 0.6667, 0.1839], ["N", 0.3333, 0.1667, 0.1839], ["N", 0.5, 0.5, 0.1839], ["N", 0.6667, 0.8333, 0.1839], ["N", 0.5, 0.0, 0.1839], ["N", 0.6667, 0.3333, 0.1839], ["N", 0.8333, 0.6667, 0.1839], ["N", 0.8333, 0.1667, 0.1839], ["Ga", 0.0, 0.5, 0.2265], ["Ga", 0.1667, 0.8333, 0.2265], ["Ga", 0.0, 0.0, 0.2265], ["Ga", 0.1667, 0.3333, 0.2265], ["Ga", 0.3333, 0.6667, 0.2265], ["Ga", 0.3333, 0.1667, 0.2265], ["Ga", 0.5, 0.5, 0.2265], ["Ga", 0.6667, 0.8333, 0.2265], ["Ga", 0.5, 0.0, 0.2265], ["Ga", 0.6667, 0.3333, 0.2265], ["Ga", 0.8333, 0.6667, 0.2265], ["Ga", 0.8333, 0.1667, 0.2265], ["N", 0.1667, 0.6667, 0.2405], ["N", 0.3333, 1.0, 0.2405], ["N", 0.1667, 0.1667, 0.2405], ["N", 0.3333, 0.5, 0.2405], ["N", 0.5, 0.8333, 0.2405], ["N", 0.5, 0.3333, 0.2405], ["N", 0.6667, 0.6667, 0.2405], ["N", 0.8333, 1.0, 0.2405], ["N", 0.6667, 0.1667, 0.2405], ["N", 0.8333, 0.5, 0.2405], ["N", 0.0, 0.8333, 0.2405], ["N", 1.0, 0.3333, 0.2405], ["H", 0.3333, 1.0, 0.2627], ["H", 0.1667, 0.1667, 0.2627], ["H", 0.3333, 0.5, 0.2627], ["H", 0.5, 0.8333, 0.2627], ["H", 0.6667, 0.6667, 0.2627], ["H", 0.6667, 0.1667, 0.2627], ["H", 0.8333, 0.5, 0.2627], ["H", 0.0, 0.8333, 0.2627], ["H", 1.0, 0.3333, 0.2627], ["O", 0.0705, 0.6125, 0.8216], ["N", 0.7327, 0.6021, 0.7498], ["O", 0.7431, 0.3918, 0.7097], ["O", 0.4753, 0.7637, 0.724], ["Sc", 0.4334, 0.8802, 0.6922], ["O", 0.9439, 0.548, 0.9082], ["N", 0.3321, 0.135, 0.8638], ["O", 0.4899, 0.9696, 0.7897], ["Sc", 0.9978, 0.7953, 0.8121], ["O", 0.0597, 0.0327, 0.6479], ["O", 0.5985, 0.8959, 0.8346], ["O", 0.9966, 0.7269, 0.7631], ["O", 0.7026, 0.8411, 0.962], ["O", 0.3623, 0.2, 0.6502], ["Sc", 0.3764, 0.9695, 0.8765], ["Si", 0.5094, 0.8428, 0.8047], ["Si", 0.0813, 0.2207, 0.81], ["Si", 0.6517, 0.6571, 0.6642], ["Sc", 0.0902, 0.6304, 0.7367], ["Sc", 0.7192, 0.693, 0.9343], ["Si", 0.8441, 0.3532, 0.7297], ["O", 0.3528, 0.7176, 0.8155], ["Sc", 0.6678, 0.9888, 0.7401], ["O", 0.116, 0.7845, 0.6528], ["Si", 0.105, 0.8036, 0.6876], ["O", 0.1651, 0.3673, 0.7921], ["O", 0.4775, 0.9799, 0.96], ["N", 0.2168, 0.8655, 0.8028], ["Si", 0.1547, 0.0802, 0.86], ["O", 0.5517, 0.2753, 0.7517], ["Si", 0.4589, 0.1333, 0.7338], ["O", 0.4094, 0.1478, 0.8069], ["O", 0.3284, 0.0051, 0.9152], ["Sc", 0.8334, 0.4951, 0.6727], ["N", 0.8464, 0.518, 0.8586], ["Si", 0.4807, 0.6247, 0.7177], ["O", 0.5721, 0.3697, 0.8388], ["O", 0.1926, 0.366, 0.9611], ["O", 0.9318, 0.8244, 0.9209], ["Sc", 0.6484, 0.6409, 0.7887], ["O", 0.522, 0.5425, 0.9556], ["O", 0.9942, 0.4235, 0.7106], ["Sc", 0.0144, 0.3107, 0.678], ["O", 0.8303, 0.9218, 0.7458], ["O", 0.8479, 0.0138, 0.9143], ["Sc", 0.6681, 0.9567, 0.9332], ["O", 0.7925, 0.1915, 0.7339], ["O", 0.3725, 0.3656, 0.8964], ["N", 0.6272, 0.6434, 0.7002], ["O", 0.349, 0.6766, 0.6519], ["N", 0.1859, 0.8398, 0.9603], ["N", 0.1048, 0.0925, 0.896], ["Si", 0.4698, 0.1965, 0.8396], ["Si", 0.21, 0.7108, 0.8012], ["O", 0.5485, 0.759, 0.7813], ["Sc", 0.0055, 0.6951, 0.9399], ["O", 0.3509, 0.1369, 0.9596], ["O", 0.0351, 0.0417, 0.9559], ["O", 0.0615, 0.9269, 0.8456], ["Sc", 0.3881, 0.4143, 0.85], ["Sc", 0.4235, 0.5461, 0.9158], ["O", 0.5724, 0.0026, 0.8973], ["O", 0.4885, 0.5428, 0.649], ["N", 0.7725, 0.6255, 0.6513], ["N", 0.1572, 0.2191, 0.842], ["Sc", 0.9989, 0.4246, 0.7969], ["Si", 0.8633, 0.9695, 0.78], ["O", 0.0687, 0.183, 0.6936], ["O", 0.9526, 0.4341, 0.6511], ["Sc", 0.5895, 0.4366, 0.7279], ["O", 0.8311, 0.6353, 0.9627], ["Si", 0.668, 0.1593, 0.8811], ["N", 0.0222, 0.4949, 0.9591], ["Sc", 0.0734, 0.5877, 0.8676], ["Sc", 0.4916, 0.7799, 0.8724], ["O", 0.1978, 0.395, 0.6501], ["Sc", 0.3067, 0.1852, 0.913], ["Si", 0.3547, 0.0042, 0.7884], ["O", 0.6357, 0.3115, 0.6543], ["O", 0.654, 0.9616, 0.6942], ["Si", 0.334, 0.981, 0.9498], ["O", 0.0943, 0.4321, 0.8621], ["O", 0.6742, 0.8184, 0.65], ["O", 0.5777, 0.7573, 0.9111], ["O", 0.5081, 0.0215, 0.7261], ["N", 0.8961, 0.4571, 0.7597], ["O", 0.7809, 0.158, 0.9596], ["N", 0.0857, 0.9317, 0.702], ["Sc", 0.3429, 0.547, 0.7811], ["O", 0.4286, 0.5859, 0.869], ["O", 0.838, 0.1166, 0.6531], ["Si", 0.043, 0.0323, 0.6828], ["O", 0.8668, 0.9299, 0.6871], ["O", 0.8328, 0.8332, 0.7991], ["O", 0.2642, 0.5734, 0.9252], ["O", 0.4608, 0.5129, 0.8102], ["O", 0.2942, 0.7685, 0.8729], ["O", 0.6969, 0.5465, 0.9059], ["Si", 0.4801, 0.1761, 0.666], ["Si", 0.7492, 0.4484, 0.829], ["N", 0.7962, 0.5784, 0.8042], ["N", 0.1883, 0.6081, 0.7719], ["Si", 0.7597, 0.9667, 0.6709], ["O", 0.9432, 0.2326, 0.8176], ["O", 0.3426, 0.5223, 0.6968], ["N", 0.5622, 0.1235, 0.8512], ["O", 0.4545, 0.5242, 0.7462], ["O", 0.0232, 0.3291, 0.9179], ["O", 0.0258, 0.0849, 0.7883], ["Si", 0.1331, 0.4484, 0.9416], ["Sc", 0.8663, 0.7837, 0.7216], ["O", 0.4507, 0.1952, 0.7011], ["Si", 0.8483, 0.5776, 0.7691], ["Si", 0.9792, 0.9917, 0.9221], ["Sc", 0.7322, 0.1282, 0.823], ["O", 0.2239, 0.7794, 0.7046], ["O", 0.9594, 0.6629, 0.7008], ["Si", 0.339, 0.5318, 0.6621], ["Si", 0.7824, 0.4762, 0.8924], ["Sc", 0.0159, 0.2449, 0.8764], ["O", 0.7542, 0.0269, 0.7852], ["Sc", 0.8571, 0.3296, 0.9345], ["N", 0.4697, 0.0202, 0.6575], ["N", 0.7087, 0.2998, 0.9025], ["O", 0.3265, 0.0386, 0.7553], ["O", 0.7772, 0.329, 0.8141], ["O", 0.8058, 0.1621, 0.8669]]}, "definitions": "The barrier for holes is the channel's valence edge less the insulator's, and that for electrons is the insulator's conduction edge less the channel's. By our own rule, the glass's valence edge passes over one filled level for every 20 anions, which in oxides usually puts it 0.2 to 0.7 eV under the highest, and with nitrogen can put it further. Its conduction edge passes over up to as many empty levels that are spread over fewer than ten atoms.", "run_times": ["r²SCAN and HSE06 on the channel's crystal (4 atoms): 11 s on 16 vCPUs (Intel Xeon).", "melt, quench and vibrations of the glass with PET-MAD, 6 runs (114 atoms): 1,713 to 3,330 s each on 4 vCPUs (AMD EPYC, Intel Xeon).", "r²SCAN relaxation of the glass in the DFT code, 6 runs (114 atoms): 130 to 407 s each on 16 vCPUs (AMD EPYC).", "levels of the glass in the DFT code, once with HSE06 and twice with dielectric-dependent PBE0, 6 runs (114 atoms): 219 to 658 s each on 16 vCPUs (AMD EPYC, Intel Xeon).", "melt and quench of the insulator on the channel with PET-MAD, 10 runs (295 atoms): 896 to 2,031 s each on 16 vCPUs (AMD EPYC, Intel Xeon).", "r²SCAN relaxation of the stack in the DFT code, 10 runs (385 atoms): 502 to 906 s each on 16 vCPUs (Intel Xeon)."]}